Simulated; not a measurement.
{"material": "amorphous Si₅₇Al₃₄B₉ oxynitride with 25% N", "family": "silicate glasses and oxynitrides", "design": {"base": "Si", "second": "Al", "second_percent": 34, "third": "B", "third_percent": 9, "fourth": null, "fourth_percent": 0, "nitrogen": 25}, "nominal_atomic_percent": {"Al": 13.14, "B": 3.48, "N": 15.34, "O": 46.01, "Si": 22.04}, "method": "One cell of this glass, which learned potentials quenched from the melt and DFT then relaxed. One cell's values scatter about the glass's. Springs kept the hot anions from pairing. So fast a quench leaves more disorder than a real glass has, and the composition may really crystallise or unmix. VASP then calculated the cells in r²SCAN+rVV10 at one k-point, without spin. A cell counts as relaxed if no force is over 0.15 eV/Å. A learned potential proposes how the ions follow a strain or a field, and directions in which it slides are pinned. That can leave one cell's modulus a fifth too high. The moduli are Voigt's averages, an upper bound. Neighbours are counted within 1.32 times the cation's usual distance to its three nearest anions, and their means are over the cations. The mean bond length averages each kind of bond's median. The formation energy is from the elements' crystals and molecules, whose runs had their own cutoff and k-meshes, with no correction. The electrons' responses are plain r²SCAN's. The spectrum is of independent electrons on a finer mesh, with the empty bands raised by HSE06's shift. Tauc's line is fitted where α is 30,000 to 200,000 per cm, and no gap is given where it ends well below the cells' lowest transitions. The index is at 633 nm, from ε∞ in a finite field, with that spectrum's dispersion.", "check_against_measurements": {"summary": "Against measurements on dense films and bulk glasses of oxides and oxynitrides, this method's mean error, and its root-mean-square error in a change, were: density 1% low and 5% (45 cases); Young's modulus 18% low and 21% (29 cases); index 1% high and 3% (34 cases); dielectric constant κ 3% low and 37% (76 cases); Tauc gap 13% low and 23% (31 cases, and 1 with no value). Over amorphous materials of all sorts, they were 1% high and 2% for 50 bond lengths, and 1% high and 13% for 53 coordination numbers. No formation energy or thermal conductivity was compared.", "properties": {"density": {"bar": "met", "least_change_taken_as_resolved": "12%"}, "Young's modulus": {"bar": "missed, with an error in a change of 21% (23% among films), against a bar of 11% and 64% for predicting no change", "least_change_taken_as_resolved": "26%"}, "refractive index": {"bar": "missed, with an error in a change of 4.1% among films, against a bar of 3.5% and 19% for predicting no change", "least_change_taken_as_resolved": "7%"}, "dielectric constant κ": {"bar": "missed, with an error in a change of 37% (45% among films), against a bar of 15% and 90% for predicting no change", "least_change_taken_as_resolved": "45%"}, "Tauc gap": {"bar": "missed, with an error in a change of 23%, against a bar of 9% and 39% for predicting no change", "least_change_taken_as_resolved": "26%"}, "mean bond length": {"bar": "missed, with an error in a change of 2.7% among films, against a bar of 2% and 22% for predicting no change", "least_change_taken_as_resolved": "4%"}, "mean coordination number": {"bar": "missed, with an error in a change of 13% (15% among films), against a bar of 10% and 69% for predicting no change", "least_change_taken_as_resolved": "17%"}}}, "caution": "Some of these results are doubtful; see the notes after them.", "atoms_in_the_cell": {"Al": 13, "B": 4, "N": 15, "O": 47, "Si": 22}, "density_g_per_cm3": 2.529, "youngs_modulus_gpa": 102.222, "mean_coordination": 3.897, "mean_bond_length_angstrom": 1.686, "formation_energy_ev_per_atom": -2.463, "static_dielectric_constant": 5.55, "refractive_index": 1.632, "tauc_gap_ev": 5.491, "bulk_modulus_gpa": 60.75, "shear_modulus_gpa": 41.91, "electronic_dielectric_constant": 2.617, "hse06_gap_between_levels_at_gamma_ev": 4.667, "failures": [], "structure_from_the_learned_potential": {"cubic_cell_side_angstrom": 10.941, "positions_angstrom": {"Al": [[9.608, 4.421, 8.242], [6.625, 7.105, 0.531], [6.556, 4.793, 8.084], [6.485, 3.876, 5.18], [10.939, 2.979, 10.593], [9.177, 7.457, 1.046], [3.283, 3.912, 3.773], [4.06, 10.747, 7.114], [1.453, 4.923, 6.544], [1.085, 10.253, 7.798], [10.176, 10.673, 5.861], [6.586, 1.164, 2.248], [4.019, 3.061, 6.711]], "B": [[9.047, 1.523, 3.964], [2.746, 1.373, 8.815], [7.302, 9.431, 2.196], [1.456, 6.867, 4.665]], "N": [[3.43, 5.599, 2.446], [5.753, 5.727, 1.357], [2.671, 5.384, 8.04], [5.009, 7.093, 3.797], [9.607, 2.718, 7.593], [5.052, 0.788, 3.335], [8.214, 5.386, 7.584], [2.553, 0.312, 7.981], [1.43, 4.072, 10.143], [4.201, 3.931, 10.805], [8.039, 0.751, 8.814], [6.844, 5.681, 5.16], [9.798, 1.397, 5.064], [8.419, 1.822, 2.833], [2.204, 8.015, 4.126]], "O": [[8.514, 3.837, 5.449], [10.054, 8.347, 10.875], [4.48, 6.573, 6.296], [7.363, 9.284, 3.543], [2.972, 3.96, 5.56], [9.715, 6.638, 2.411], [8.862, 9.63, 5.6], [10.44, 0.152, 7.561], [3.667, 6.714, 10.785], [0.801, 9.034, 8.92], [10.566, 1.526, 9.755], [1.047, 6.761, 10.098], [9.553, 4.202, 10.037], [4.421, 1.372, 6.081], [5.887, 8.017, 10.266], [8.154, 6.279, 0.011], [3.672, 8.529, 1.958], [6.146, 2.378, 1.096], [9.557, 6.203, 5.056], [5.678, 3.742, 6.861], [1.455, 9.035, 0.609], [8.243, 4.015, 1.345], [6.895, 4.084, 9.971], [2.887, 2.396, 3.064], [1.432, 6.569, 5.947], [7.615, 8.243, 1.471], [0.892, 5.981, 3.744], [3.567, 9.54, 5.975], [7.013, 10.555, 1.557], [0.203, 5.234, 8.025], [2.576, 1.661, 10.148], [9.916, 4.181, 3.305], [3.257, 2.703, 8.307], [0.908, 9.87, 5.901], [0.273, 3.796, 5.776], [5.453, 10.668, 8.16], [3.821, 7.89, 8.465], [5.302, 5.792, 8.634], [5.58, 1.905, 9.524], [3.759, 9.465, 10.507], [6.391, 10.708, 5.545], [3.053, 0.144, 1.533], [5.138, 4.207, 3.817], [10.578, 2.719, 1.299], [6.621, 2.211, 4.846], [6.599, 8.212, 5.852], [2.462, 10.83, 3.991]], "Si": [[4.142, 5.461, 0.739], [6.47, 0.72, 8.828], [7.343, 9.459, 5.148], [2.31, 9.548, 4.982], [4.323, 8.044, 9.987], [4.018, 6.388, 7.838], [10.23, 5.744, 3.622], [9.347, 3.163, 2.182], [5.585, 1.013, 4.911], [1.385, 5.497, 9.162], [2.927, 9.593, 0.941], [0.611, 8.328, 10.326], [5.7, 3.038, 10.687], [8.36, 5.488, 5.888], [2.877, 3.28, 9.933], [3.369, 0.838, 2.982], [9.87, 2.932, 5.957], [8.214, 4.658, 10.843], [9.581, 1.279, 8.507], [3.448, 7.426, 3.107], [5.187, 5.624, 2.954], [5.733, 6.949, 5.347]]}}, "structure_relaxed_by_dft": {"cubic_cell_side_angstrom": 10.903, "positions_angstrom": {"Al": [[9.564, 4.405, 8.216], [6.607, 7.079, 0.509], [6.531, 4.781, 8.057], [6.469, 3.856, 5.155], [0.01, 2.946, 10.56], [9.143, 7.432, 1.047], [3.251, 3.929, 3.743], [4.051, 10.704, 7.083], [1.444, 4.917, 6.528], [1.07, 10.206, 7.764], [10.158, 10.63, 5.826], [6.551, 1.164, 2.241], [3.995, 3.064, 6.681]], "B": [[9.007, 1.494, 3.948], [2.729, 1.353, 8.788], [7.254, 9.398, 2.185], [1.457, 6.846, 4.662]], "N": [[3.421, 5.587, 2.432], [5.741, 5.699, 1.333], [2.651, 5.371, 8.021], [4.993, 7.079, 3.775], [9.556, 2.699, 7.57], [5.026, 0.778, 3.331], [8.179, 5.379, 7.555], [2.536, 0.306, 7.943], [1.416, 4.059, 10.117], [4.181, 3.928, 10.755], [8.02, 0.719, 8.828], [6.831, 5.662, 5.101], [9.783, 1.39, 5.036], [8.379, 1.794, 2.817], [2.189, 7.989, 4.1]], "O": [[8.484, 3.825, 5.426], [10.001, 8.36, 10.855], [4.465, 6.532, 6.268], [7.318, 9.269, 3.534], [2.953, 3.969, 5.534], [9.715, 6.599, 2.39], [8.846, 9.588, 5.564], [10.398, 0.148, 7.524], [3.646, 6.711, 10.743], [0.805, 8.988, 8.888], [10.558, 1.495, 9.718], [1.006, 6.73, 10.094], [9.52, 4.161, 10.005], [4.401, 1.375, 6.068], [5.879, 7.998, 10.207], [8.144, 6.257, 0.001], [3.681, 8.527, 1.951], [6.118, 2.39, 1.104], [9.54, 6.184, 5.032], [5.653, 3.738, 6.836], [1.455, 9.006, 0.615], [8.216, 4.004, 1.356], [6.872, 4.07, 9.938], [2.865, 2.407, 3.043], [1.411, 6.573, 5.948], [7.579, 8.198, 1.484], [0.921, 5.925, 3.746], [3.581, 9.504, 5.932], [6.962, 10.517, 1.533], [0.189, 5.216, 8.001], [2.567, 1.65, 10.122], [9.892, 4.143, 3.306], [3.243, 2.697, 8.273], [0.916, 9.824, 5.88], [0.273, 3.788, 5.766], [5.425, 10.611, 8.149], [3.805, 7.878, 8.416], [5.276, 5.769, 8.619], [5.561, 1.899, 9.492], [3.754, 9.458, 10.459], [6.37, 10.669, 5.551], [3.036, 0.169, 1.518], [5.114, 4.188, 3.807], [10.554, 2.691, 1.302], [6.619, 2.191, 4.837], [6.584, 8.174, 5.849], [2.438, 10.807, 3.975]], "Si": [[4.12, 5.452, 0.734], [6.449, 0.697, 8.819], [7.319, 9.422, 5.14], [2.31, 9.517, 4.954], [4.313, 8.035, 9.938], [3.998, 6.366, 7.81], [10.218, 5.704, 3.609], [9.317, 3.128, 2.18], [5.565, 1.006, 4.902], [1.363, 5.479, 9.143], [2.925, 9.58, 0.934], [0.596, 8.307, 10.303], [5.669, 3.036, 10.653], [8.332, 5.478, 5.859], [2.859, 3.273, 9.886], [3.352, 0.852, 2.97], [9.835, 2.911, 5.935], [8.191, 4.635, 10.812], [9.547, 1.264, 8.485], [3.438, 7.406, 3.081], [5.192, 5.606, 2.942], [5.714, 6.925, 5.318]]}}, "notes_on_the_results": {"known_limit": "Over the 6 cells of amorphous Si₅₇Al₃₄B₉ oxynitride with 25% N, 5 of the 21 B atoms have only two neighbours. The learned potential's fast quench often leaves such atoms, so boron's coordination here, and the properties that depend on it, needn't be a real glass's."}, "run_times": ["melt and quench on the learned potential PET-MAD-S 1.6 (with VASP's single points, to correct its pressure), 6 runs (98 to 101 atoms): 6,832 to 10,748 s each on 4 vCPUs (AMD EPYC).", "r²SCAN+rVV10 relaxation in VASP, 6 runs (98 to 101 atoms): 173 to 378 s each on 16 vCPUs (AMD EPYC, Intel Xeon).", "r²SCAN response to a field in VASP, 4 runs (98 to 101 atoms): 510 to 1,142 s each on 16 vCPUs (AMD EPYC, Intel Xeon).", "r²SCAN+rVV10 force constants in VASP, 4 runs (98 to 101 atoms): 321 to 640 s each on 16 vCPUs (AMD EPYC, Intel Xeon).", "r²SCAN+rVV10 elastic constants in VASP, 6 runs (98 to 101 atoms): 507 to 1,075 s each on 16 vCPUs (AMD EPYC, Intel Xeon).", "HSE06 levels in VASP, 4 runs (98 to 101 atoms): 113 to 122 s each on 16 vCPUs (AMD EPYC).", "r²SCAN optical spectrum in VASP, 4 runs (98 to 101 atoms): 386 to 494 s each on 16 vCPUs (AMD EPYC, Intel Xeon)."]}